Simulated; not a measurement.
{"formula": "Ca2Co2Ir3B4", "space_group": "Fmmm", "property": "plasma frequency and Fermi velocity", "method": {"name": "r²SCAN", "program": "The DFT code and BoltzTraP2 26.3.1", "known_error": "In our tests on 28 metals, its plasma frequencies missed the measured ones by 13% in the median and were mostly too high, most of all in the magnets Fe and FeSn, at 1.7 and 2.6 times the measured."}, "notes": ["BoltzTraP2 interpolated the bands from 636 irreducible k-points. The sums over the Fermi surface are at 300 K, without spin–orbit coupling. The plasma frequency is Drude's, unscreened. All electrons are taken to have one mean free path λ, which isn't calculated. Correlations that make electrons heavier are left out.", "The remaining notes are on the crystal's structure and ground state.", "r²SCAN puts the magnetic metals Cr, Fe and Co too low in energy beside many of their compounds, so one that has been made can seem unstable, most of all where that element is among its competing phases."], "structure": {"cell": {"a": 5.339, "b": 9.767, "c": 10.794}, "sites": [["Ca", "8i", 0, 0, 0.3548], ["Co", "8f", 0.25, 0.25, 0.25], ["Ir", "4a", 0, 0, 0], ["Ir", "8e", 0.25, 0.25, 0], ["B", "16m", 0, 0.1626, 0.1379]], "relaxed_in": "r²SCAN", "starting_structure": "a calculated one from the Open Quantum Materials Database"}, "values": {"plasma_frequency_eV": 3.26, "rms_fermi_velocity_1e5_m_per_s": 3.36, "resistivity_times_mean_free_path_1e-16_ohm_m2": 17.4, "lowest_plasma_frequency_eV": 3.04, "highest_plasma_frequency_eV": 3.58, "resistivity_times_mean_free_path_along_best_axis_1e-16_ohm_m2": 15.1, "resistivity_times_mean_free_path_along_worst_axis_1e-16_ohm_m2": 19.0}, "ground_state": {"method": "r²SCAN", "program": "dft", "energy_above_hull_meV_per_atom": 98, "magnetic_order": "none"}, "notes_on_the_results": {"notes": ["The plasma frequency is 3.58 eV along c, 3.14 along b and 3.04 along a, with a root mean square of 3.26. On their own k-mesh, these sums have 0.46 states per eV and atom at the Fermi level.", "The resistivity times λ is 15.1 × 10⁻¹⁶ Ω m² along c, 18.6 along a and 19.0 along b, with a harmonic mean of 17.4."]}, "run_times": {"this_property": ["r²SCAN single point with band energies, 5 runs (11 atoms, 320 k-points): from 8 s (bands at 99 k-points) to 16 s (bands at 320 k-points) on 16 vCPUs, summing to 62 s.", "BoltzTraP2, band interpolation and Boltzmann transport, 3 runs (11 atoms, 6 bands): from 3 s (99 irreducible k-points) to 5 s (636 irreducible k-points) on 4 vCPUs (AMD EPYC), summing to 12 s.", "Together these used 17 vCPU-minutes."]}}